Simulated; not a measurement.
{"formula": "La4GeAsN", "space_group": "Cmcm", "property": "plasma frequency and Fermi velocity", "method": {"name": "r²SCAN+rVV10", "program": "The DFT code and BoltzTraP2 26.3.1", "known_error": "In our tests on 28 metals, its plasma frequencies missed the measured ones by 13% in the median and were mostly too high, most of all in the magnets Fe and FeSn, at 1.7 and 2.6 times the measured."}, "notes": ["BoltzTraP2 interpolated the bands from 665 irreducible k-points. The sums over the Fermi surface are at 300 K, without spin–orbit coupling. The plasma frequency is Drude's, unscreened. All electrons are taken to have one mean free path λ, which isn't calculated. Correlations that make electrons heavier are left out.", "These are the figures of the magnetic order that is given, and can change much with that order.", "The remaining notes are on the crystal's structure and ground state.", "r²SCAN+rVV10 can give a metal moments that are too large, or that the real one lacks, and can choose the wrong order."], "caution": "The crystal's structure or ground state is in some doubt; see the notes after the results.", "values": {"plasma_frequency_eV": 2.38, "rms_fermi_velocity_1e5_m_per_s": 3.3, "resistivity_times_mean_free_path_1e-16_ohm_m2": 31.7, "lowest_plasma_frequency_eV": 1.47, "highest_plasma_frequency_eV": 2.77, "resistivity_times_mean_free_path_along_best_axis_1e-16_ohm_m2": 24.8, "resistivity_times_mean_free_path_along_worst_axis_1e-16_ohm_m2": 69.6, "spin_polarisation_of_current_percent": 12}, "structure": {"cell": {"a": 6.803, "b": 16.315, "c": 6.816}, "sites": [["La", "4c", 0, 0.0751, 0.25], ["La", "4c", 0, 0.4249, 0.25], ["La", "8d", 0.25, 0.25, 0], ["Ge", "4c", 0, 0.8856, 0.25], ["As", "4c", 0, 0.6132, 0.25], ["N", "4c", 0, 0.2263, 0.25]], "relaxed_in": "r²SCAN+rVV10", "starting_structure": "a calculated one from the Alexandria database"}, "ground_state": {"method": "r²SCAN+rVV10", "program": "dft", "energy_above_hull_meV_per_atom": 107, "magnetic_order": "ferromagnetic"}, "notes_on_the_results": {"notes": ["The plasma frequency is 2.77 eV along c, 2.68 along a and 1.47 along b, with a root mean square of 2.38.", "The resistivity times λ is 24.8 × 10⁻¹⁶ Ω m² along c, 25.1 along a and 69.6 along b, with a harmonic mean of 31.7.", "The mean plasma frequency is 1.78 eV for the majority spin and 1.58 eV for the minority spin, which add in squares. In these sums the two spins have 0.35 and 0.19 states per eV and atom, with root-mean-square velocities of 3.08 and 3.66 × 10⁵ m/s. With one relaxation time, the current's spin polarisation is 12%, in favour of the majority spin.", "The remaining notes are on the crystal's structure and ground state.", "The crystal's relaxation moved far from the starting structure."]}, "run_times": {"this_property": ["r²SCAN+rVV10 single point with band energies, 7 runs (14 atoms, 300 k-points, spin-polarised): from 59 s (bands at 42 k-points) to 4.7 min (bands at 665 k-points) on 16 vCPUs (Intel Xeon), summing to 15 min.", "BoltzTraP2, band interpolation and Boltzmann transport, 4 runs (14 atoms): from 4 s (14 bands, 42 irreducible k-points) to 8 s (15 bands, 665 irreducible k-points) on 4 vCPUs (Intel Xeon), summing to 22 s.", "Together these used 4.1 vCPU-hours."]}}